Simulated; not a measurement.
{"molecule": "OsBr3", "what": "The cross section and rate for the ionisation of osmium tribromide by electrons, with its polarisability, in the gas", "formula": "Br3Os", "about": "Each species is calculated as one molecule in vacuum, in its lowest form found. Molecules are chosen to fill series, and some have never been made.", "series": ["The ions of MBr3, in the gas", "The ions of OsX3, in the gas", "The ions of OsBrₙ, in the gas"], "method": {"structure": "The lowest form found of the neutral, a quartet, from starts that the learned potential OrbMol-v2 proposed. It was relaxed in ωB97X-D3(BJ), in PySCF.", "cross_section": "The binary-encounter-Bethe (BEB) model of Kim and Rudd (Phys. Rev. A 50, 3954), a formula with no fitted constant, on the binding and kinetic energies of Hartree–Fock orbitals from PySCF 2.15.1. Those are in def2-TZVP. The level with the largest share (96%) of the orbital that ωB97X-D3(BJ)'s ion lacks is moved to ωB97M-V's vertical ionisation energy, as is any that lies above that, and the others keep Hartree–Fock's energies, which are often too deep. The rates depend strongly on those levels, so they're rougher than the peak. It's the total over all the ions that a collision gives, but leaves out excitation followed by autoionisation. Orbitals of like energies are listed together. Atoms beyond Ne have that basis uncontracted, and SBKJC core potentials, after Huo and Kim (Chem. Phys. Lett. 319, 576). Ionisation from those cores is left out.", "on_G₀W₀'s_levels": "The same sum, on ωB97X-D3(BJ)'s orbitals in that basis, with their binding energies from PySCF's G₀W₀ (density-fitted, by analytic continuation), and with no level moved. Each estimates a band of the photoelectron spectrum, without spin–orbit coupling, though beyond about 20 eV a real band often breaks up into satellites. Levels that DFT puts deeper than 40 eV only keep DFT's energies, and are marked so. A level's make-up is Löwdin's, in the free atoms' orbitals. Each spin has levels of its own, which only roughly stand for the ion's multiplets.", "dipole_and_polarisability": "ωB97M-V without its VV10 term, in PySCF, with all electrons in x2c-TZVPPall and diffuse functions. The polarisability is the electronic part alone, from the dipole in small static fields."}, "checks_against_measurements": ["On 1 measured peak cross section of a transition metal's compound, BEB on Hartree–Fock's levels is off by 0.30 Å² (2.0%), but that is too few to judge. BEB on G₀W₀'s levels is off by 9.7%.", "The rates, and the cross sections away from the peak, aren't checked.", "On 23 measured first photoelectron bands of transition metals' compounds (mostly closed shells), G₀W₀ is off by a mean of 0.25 eV (2.6%) and at most 0.7 eV, which passes the limit of 5% that was set beforehand. Their deeper levels aren't checked.", "On 16 measured polarisabilities (of hydrides, halides, three metallocenes and OsO4), ωB97M-V is off by a mean of 0.31 Å³ (3.6%), which passes the limit of 6% that was set beforehand, as do its trends. It had no case like this one, so this counts as unchecked."], "vertical_ionisation_energy_eV": {"ωB97M-V": 9.05, "PBE0-D3(BJ)": 8.73, "r²SCAN-D4": 8.64, "B2GP-PLYP-D3(BJ)": 8.75, "CCSD(T)": 8.87}, "Hartree–Fock_orbitals_[binding_eV,kinetic_eV,electrons]": [[10.6, 32.8, 1], [10.9, 43.6, 1, "moved to the ionisation energy"], [11.0, 29.8, 1], [11.3, 19.1, 1], [11.4, 27.6, 1], [11.5, 19.5, 1], [11.8, 17.8, 1], [12.3, 18.0, 3], [12.5, 29.1, 2], [12.6, 17.9, 1], [12.9, 19.4, 2], [13.4, 21.2, 1], [14.4, 26.2, 1], [15.1, 34.2, 1], [15.2, 24.2, 1], [15.9, 47.6, 2], [16.0, 29.3, 1], [17.4, 45.2, 1], [28.4, 14.6, 4], [28.9, 13.7, 2], [62.1, 57.1, 3], [67.9, 56.2, 3], [108.1, 43.1, 1], [112.1, 42.2, 1]], "BEB_cross_section_Å²": {"10 eV": 0.065, "12 eV": 0.459, "15 eV": 2.73, "20 eV": 6.84, "30 eV": 11.8, "50 eV": 15.4, "70 eV": 15.9, "100 eV": 15.1, "200 eV": 11.6, "500 eV": 6.67, "1000 eV": 4.01}, "its_peak": {"eV": 66, "Å²": 15.9}, "BEB_rate_coefficient_for_Maxwellian_electrons_m³_per_s": {"kT = 2 eV": {"value": 4e-16, "with_the_methods'_highest_and_lowest_ionisation_energies": [4e-16, 4.3e-16]}, "kT = 3 eV": {"value": 3.5e-15, "with_the_methods'_highest_and_lowest_ionisation_energies": [3.5e-15, 3.6e-15]}, "kT = 5 eV": {"value": 2.3e-14, "with_the_methods'_highest_and_lowest_ionisation_energies": [2.3e-14, 2.4e-14]}, "kT = 10 eV": {"value": 1.2e-13, "with_the_methods'_highest_and_lowest_ionisation_energies": [1.2e-13, 1.2e-13]}}, "on_G₀W₀'s_levels": {"G₀W₀_levels_[binding_eV,kinetic_eV,electrons,make-up]": [[8.8, 44.3, 1, "78% Os 5d"], [9.0, 39.0, 1, "65% Br 4p, 34% Os 5d"], [9.4, 38.6, 1, "62% Br 4p, 38% Os 5d"], [9.9, 37.7, 1, "62% Br 4p, 38% Os 5d"], [10.0, 45.4, 1, "76% Os 5d"], [10.6, 19.4, 1, "100% Br 4p"], [11.0, 18.9, 2, "98% Br 4p"], [11.4, 17.8, 1, "96% Br 4p"], [11.6, 20.0, 2, "84% Br 4p"], [11.7, 18.1, 2, "97% Br 4p"], [11.9, 19.9, 1, "97% Br 4p"], [12.2, 19.8, 1, "98% Br 4p"], [12.7, 23.9, 1, "67% Br 4p, 31% Os 5d"], [12.8, 36.0, 2, "60% Os 5d, 39% Br 4p"], [13.4, 27.9, 1, "66% Br 4p, 28% Os 5d"], [13.9, 23.5, 1, "68% Br 4p"], [13.9, 29.7, 1, "60% Br 4p, 32% Os 5d"], [14.0, 36.5, 1, "63% Os 5d, 35% Br 4p"], [14.3, 26.0, 1, "62% Br 4p, 24% Os 5d"], [24.2, 14.8, 3, "96% Br 4s"], [24.7, 14.3, 3, "88% Br 4s"], [56.6, 57.1, 2, "100% Os 5p", "DFT's"], [57.8, 56.9, 2, "100% Os 5p", "DFT's"], [59.4, 56.6, 2, "99% Os 5p", "DFT's"], [98.6, 43.5, 2, "99% Os 5s", "DFT's"]], "BEB_cross_section_Å²": {"10 eV": 0.201, "12 eV": 1.23, "15 eV": 4.41, "20 eV": 9.22, "30 eV": 14.8, "50 eV": 18.5, "70 eV": 18.8, "100 eV": 17.7, "200 eV": 13.4, "500 eV": 7.62, "1000 eV": 4.55}, "its_peak": {"eV": 63, "Å²": 18.8}, "BEB_rate_coefficient_for_Maxwellian_electrons_m³_per_s": {"kT = 2 eV": 7.2e-16, "kT = 3 eV": 5.5e-15, "kT = 5 eV": 3.3e-14, "kT = 10 eV": 1.5e-13}, "agreement": "Its first level, at 8.80 eV, is 3% below ωB97M-V's vertical ionisation energy without its spin–orbit shift. Its peak is 19% above that on Hartree–Fock's levels, and its rate at kT = 3 eV is 58% above theirs."}, "in_ωB97M-V": {"dipole_moment_D": 0.12, "mean_polarisability_Å³": 16.4}, "atoms_in_ωB97X-D3(BJ)_Å": "Os 0.000 0.000 0.000; Br 1.147 -2.023 0.306; Br -2.031 1.169 0.109; Br 1.568 1.517 -0.730", "run_times": ["ωB97X-D3(BJ) relaxations of a neutral species, with its vibrations, and its single points in four functionals and with spin–orbit coupling, and its ions at that structure, its Hartree–Fock orbitals and its dipole in small fields, in PySCF (4 atoms): 2,627 s on 8 vCPUs (AMD EPYC).", "ωB97X-D3(BJ) single points of a neutral and its cation, with the neutral's Hartree–Fock orbitals and G0W0 levels, in PySCF (4 atoms): 218 s on 4 vCPUs (AMD EPYC)."]}